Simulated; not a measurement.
{"formula": "FeSO4·H2O", "space_group": "C2/c", "property": "the elastic constants, and the bulk, shear and Young's moduli", "method": {"name": "small strains, starting from the crystal as relaxed in vdW-DF3-opt2", "program": "VASP 6.6.1", "run_in": "vdW-DF3-opt2", "as_run": ["VASP strained the relaxed crystal, in vdW-DF3-opt2."], "in_general": "The cell is strained slightly along each independent direction, its atoms are relaxed, and the elastic constants are read from the stresses, in the ground state's own method and magnetic order. The moduli are Hill's means for a dense polycrystal at 0 K. They say how a perfect crystal gives at first, and nothing of when it yields or breaks. Our DFT code, VASP or ABINIT gives the forces and stresses, and our own scripts fit the constants to them. Outside our DFT code they also relax the atoms, and they correct VASP's stress for its cutoff."}, "notes": ["VASP strained the relaxed crystal, in vdW-DF3-opt2."], "structure": {"cell": {"a": 6.962, "b": 7.648, "c": 7.568, "beta": 116.27}, "sites": [["Fe", "4c", 0.25, 0.25, 0], ["H", "8f", 0.0879, 0.0323, 0.7064], ["S", "4e", 0, 0.409, 0.25], ["O", "4e", 0, 0.8921, 0.25], ["O", "8f", 0.0116, 0.2997, 0.0936], ["O", "8f", 0.1954, 0.4745, 0.8376]], "relaxed_in": "vdW-DF3-opt2", "starting_structure": "a measured one from the Crystallography Open Database"}, "values": {"bulk_modulus_in_GPa": null, "shear_modulus_in_GPa": null, "Young's_modulus_in_GPa": null}, "notes_on_the_results": {"notes": ["Stiffness: no result. A strained cell's calculation didn't finish."]}, "run_times": {"this_calculation": ["The learned potential PET-OMat, finite-difference Hessian to precondition DFT's relaxation, 7 runs (36 atoms): 11 to 14 s each on 4 vCPUs (AMD EPYC), summing to 90 s.", "VASP, vdW-DF3-opt2 relaxation in a fixed cell for the elastic constants, 6 runs (36 atoms, 7×7×7 k-mesh, spin-polarised): from 74 min (3 steps) to 9.1 h (4 steps) on 32 vCPUs, summing to 21 h.", "VASP, vdW-DF3-opt2 relaxation in a fixed cell for the elastic constants, unfinished (36 atoms, 7×7×7 k-mesh, spin-polarised): 11 h on 32 vCPUs (AMD EPYC).", "Together these used 1043 vCPU-hours."]}}